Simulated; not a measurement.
{"formula": "CaMg2WN4", "space_group": "Pmn2_1", "property": "Bader charges", "method": {"name": "r²SCAN, with Bader's analysis of the density", "program": "our DFT code", "known_error": "In our tests on over 100 crystals, our DFT code's and VASP's mean charges of an element differed by 0.01 e in the median, and by about 0.3 e at most, in perchlorates, where our DFT code's match a calculation with all the electrons."}, "notes": ["Sites are numbered by element in the order of the structure's list, and are given only where an element's atoms differ by 0.05 e or more.", "A Bader charge is not an oxidation state: in a salt it's usually smaller, and in an alloy it also counts how the atoms share the space.", "Our own script averages the atoms' charges, and gives any maximum of the density on a bond between two like atoms of a non-metal or metalloid to those atoms.", "The values leave out spin–orbit coupling.", "The remaining notes are on the crystal's structure and ground state.", "The gap in r²SCAN is typically 20 to 30% too narrow, by our tests."], "structure": {"cell": {"a": 7.197, "b": 5.845, "c": 5.335}, "sites": [["Ca", "2a", 0, 0.1694, 0], ["Mg", "4b", 0.2469, 0.3308, 0.4832], ["W", "2a", 0, 0.8134, 0.474], ["N", "2a", 0, 0.1323, 0.5401], ["N", "2a", 0, 0.7845, 0.1272], ["N", "4b", 0.2122, 0.6686, 0.5949]], "relaxed_in": "r²SCAN", "starting_structure": "a calculated one from the Alexandria database"}, "values": {"mean_charges_e": {"Ca": 1.5, "Mg": 1.7, "W": 2.44, "N": -1.84}, "charges_of_unlike_sites_e": {"N1": -1.87, "N2": -1.81, "N3": -1.84}, "mean_basin_volumes_Å3": {"Ca": 12.9, "Mg": 5.4, "W": 12.2, "N": 19.1}}, "ground_state": {"method": "r²SCAN", "program": "our DFT code", "energy_above_hull_meV_per_atom": 1, "magnetic_order": "none"}, "run_times": {"this_property": ["Our DFT code, r²SCAN single point with Bader charges (16 atoms, 180 k-points): 31 s on 4 vCPUs (AMD EPYC)."]}}